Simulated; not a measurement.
{"formula": "PtIr2(NH3)10Cl10", "space_group": "C2/m", "property": "band gap", "method": {"name": "HSE06, without phonons or spin–orbit coupling, but for the values that name the coupling", "program": "dft", "known_error": ""}, "notes": ["In our tests on eight semiconductors of Ru or Ir, HSE06's gaps were 0.3 eV wider than measured on average, and r²SCAN's were the nearer in six.", "The change that spin–orbit coupling makes to the gap is from HSE06 made self-consistent with it.", "Coordinates of k are in the reciprocal axes of the conventional cell."], "values": {"band_gap_eV": 1.88, "gap_type": "direct", "valence_top_at": "zone-boundary point k = (1, 0, 0)", "conduction_bottom_at": "zone-boundary point k = (1, 0, 0)", "least_direct_gap_eV": 1.88, "band_gap_with_spin_orbit_eV": 1.67, "least_direct_gap_with_spin_orbit_eV": 1.67}, "structure": {"cell": {"a": 11.046, "b": 7.831, "c": 13.309, "beta": 99.86}, "sites": [["Pt", "2a", 0, 0, 0], ["Ir", "4i", 0.3296, 0, 0.6991], ["N", "4i", 0.5039, 0, 0.7867], ["N", "8j", 0.1138, 0.3114, 0.3942], ["N", "8j", 0.2329, 0.315, 0.2093], ["H", "4i", 0.4304, 0, 0.2596], ["H", "8j", 0.0196, 0.3967, 0.834], ["H", "8j", 0.0232, 0.2777, 0.378], ["H", "8j", 0.1293, 0.35, 0.4689], ["H", "8j", 0.1802, 0.2977, 0.1391], ["H", "8j", 0.1631, 0.201, 0.3927], ["H", "8j", 0.1817, 0.1515, 0.8038], ["H", "8j", 0.2582, 0.3015, 0.7556], ["Cl", "4g", 0, 0.2958, 0], ["Cl", "4i", 0.0084, 0, 0.1774], ["Cl", "4i", 0.1308, 0, 0.5987], ["Cl", "4i", 0.2146, 0, 0.0232], ["Cl", "4i", 0.3182, 0, 0.3773]], "relaxed_in": "r²SCAN+rVV10", "starting_structure": "a measured one from the Crystallography Open Database"}, "ground_state": {"method": "r²SCAN+rVV10", "program": "dft", "energy_above_hull_meV_per_atom": 24, "band_gap_eV": 0.73, "band_gap_with_spin_orbit_eV": 0.51, "magnetic_order": "none"}, "run_times": {"this_property": ["HSE06 single point with band energies (53 atoms, 30 k-points, bands at 4 k-points): 33 s on 32 vCPUs (AMD EPYC).", "HSE06 single point with band energies (53 atoms, 9 k-points, bands at 2 k-points): 33 s on 16 vCPUs (Intel Xeon).", "HSE06+SOC single point with band energies (53 atoms, 9 k-points, bands at 2 k-points): 2.3 min on 32 vCPUs (Intel Xeon).", "Together these used 1.7 vCPU-hours."]}}